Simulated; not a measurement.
{"series": "Core levels after a step on several surfaces: first SiH(NMe₂)₃ binds at X–H and loses NMe₂ as HNMe₂; and in this step NH₃ replaces the grafted group's NMe₂ with NH₂, releasing HNMe₂", "what_changes": "the surface", "about": "These values are gathered from the members' own records, and the series may have further members that aren't given here. A pair of members is compared in the methods that have both. The methods disagree on it if two put it in opposite orders, each by more than any stated margin, and it's otherwise too close to tell if one is within that margin. Signs are counted likewise. A percentage is null where the mean size is within the margin. Agreement between methods doesn't show that they're right.", "quantities": [{"quantity": "Si 2p3/2 binding energy from the clean face's vacuum level, in eV", "methods_and_checks": ["Plane-wave PAW DFT in VASP 6.6.1, as the difference of total energies with and without a core hole, corrected on a surface for the hole's periodic images. Each functional takes the same structure, which r²SCAN+rVV10 in our DFT code relaxed, mostly from a learned potential's proposal. Each element's binding energies are tied to one measured line, so the functionals' agreement on their size shows little, and it's their changes between members that test them. The runs have a frozen core, and on our test molecules r²SCAN's 2p shifts of Al, Si, P and S were on average 6 to 7% larger than all-electron PySCF's, by up to 0.6 eV, and some metals' were off by as large a share or more. A small shift whose initial- and final-state parts nearly cancel can be off by a larger one. A member with unlike atoms of an element gives the sort that its note names. Unless the quantity names an element, that atom can be of another element from one member to the next, as the one that binds comes first. Outside metals each face has its own zero, its vacuum level, so a change of binding energy between faces includes that of their potentials, and spectra wouldn't show it as it stands. Members can differ in their site and coverage, and their own records have the known errors."], "members": [{"member": "α-cristobalite SiO₂(101) with 4.9 single silanols per nm²", "note": "2p3/2 of Si in C2H9N2Si, bonded to H and 2 N, and to O of the surface; its sort is unchecked against measurements", "r²SCAN": 107.59, "HSE06": 107.63, "PBEsol": 107.47}, {"member": "β-Si₃N₄(0001) with 6.0 NH₂ and 6.0 NH per nm²", "note": "2p3/2 of Si in C2H9N2Si, bonded to H and 2 N, and to N of the surface; its sort is unchecked against measurements", "r²SCAN": 105.12, "HSE06": 105.14, "PBEsol": 105.01}], "agreement": {"margin": 0.1, "all methods": {"on_each_member's_sign": {"agree": 2, "disagree": 0}, "on_each_pair's_order": {"agree": 1, "disagree": 0}}, "HSE06 against r²SCAN": {"on_each_member's_sign": {"agree": 2, "disagree": 0}, "on_each_pair's_order": {"agree": 1, "disagree": 0}, "mean_difference": 0.03, "mean_absolute_difference_as_percent_of_the_mean_size": 0.0, "mean_absolute_difference_in_changes_between_members_as_percent_of_their_mean_size": 0.8}, "PBEsol against r²SCAN": {"on_each_member's_sign": {"agree": 2, "disagree": 0}, "on_each_pair's_order": {"agree": 1, "disagree": 0}, "mean_difference": -0.115, "mean_absolute_difference_as_percent_of_the_mean_size": 0.1, "mean_absolute_difference_in_changes_between_members_as_percent_of_their_mean_size": 0.4}}}, {"quantity": "N 1s binding energy from the clean face's vacuum level, in eV", "methods_and_checks": ["Plane-wave PAW DFT in VASP 6.6.1, as the difference of total energies with and without a core hole, corrected on a surface for the hole's periodic images. Each functional takes the same structure, which r²SCAN+rVV10 in our DFT code relaxed, mostly from a learned potential's proposal. Each element's binding energies are tied to one measured line, so the functionals' agreement on their size shows little, and it's their changes between members that test them. The runs have a frozen core, and on our test molecules r²SCAN's 2p shifts of Al, Si, P and S were on average 6 to 7% larger than all-electron PySCF's, by up to 0.6 eV, and some metals' were off by as large a share or more. A small shift whose initial- and final-state parts nearly cancel can be off by a larger one. A member with unlike atoms of an element gives the sort that its note names. Unless the quantity names an element, that atom can be of another element from one member to the next, as the one that binds comes first. Outside metals each face has its own zero, its vacuum level, so a change of binding energy between faces includes that of their potentials, and spectra wouldn't show it as it stands. Members can differ in their site and coverage, and their own records have the known errors."], "members": [{"member": "α-cristobalite SiO₂(101) with 4.9 single silanols per nm²", "note": "1s of N in C2H9N2Si, bonded to 2 H and Si; its sort is unchecked against measurements", "r²SCAN": 404.81, "HSE06": 404.83, "PBEsol": 404.83}, {"member": "β-Si₃N₄(0001) with 6.0 NH₂ and 6.0 NH per nm²", "note": "1s of N in C2H9N2Si, bonded to 2 H and Si; its sort is unchecked against measurements", "r²SCAN": 402.78, "HSE06": 402.78, "PBEsol": 402.78}], "agreement": {"margin": 0.1, "all methods": {"on_each_member's_sign": {"agree": 2, "disagree": 0}, "on_each_pair's_order": {"agree": 1, "disagree": 0}}, "HSE06 against r²SCAN": {"on_each_member's_sign": {"agree": 2, "disagree": 0}, "on_each_pair's_order": {"agree": 1, "disagree": 0}, "mean_difference": 0.01, "mean_absolute_difference_as_percent_of_the_mean_size": 0.0, "mean_absolute_difference_in_changes_between_members_as_percent_of_their_mean_size": 1.0}, "PBEsol against r²SCAN": {"on_each_member's_sign": {"agree": 2, "disagree": 0}, "on_each_pair's_order": {"agree": 1, "disagree": 0}, "mean_difference": 0.01, "mean_absolute_difference_as_percent_of_the_mean_size": 0.0, "mean_absolute_difference_in_changes_between_members_as_percent_of_their_mean_size": 1.0}}}, {"quantity": "C 1s binding energy from the clean face's vacuum level, in eV", "methods_and_checks": ["Plane-wave PAW DFT in VASP 6.6.1, as the difference of total energies with and without a core hole, corrected on a surface for the hole's periodic images. Each functional takes the same structure, which r²SCAN+rVV10 in our DFT code relaxed, mostly from a learned potential's proposal. Each element's binding energies are tied to one measured line, so the functionals' agreement on their size shows little, and it's their changes between members that test them. The runs have a frozen core, and on our test molecules r²SCAN's 2p shifts of Al, Si, P and S were on average 6 to 7% larger than all-electron PySCF's, by up to 0.6 eV, and some metals' were off by as large a share or more. A small shift whose initial- and final-state parts nearly cancel can be off by a larger one. A member with unlike atoms of an element gives the sort that its note names. Unless the quantity names an element, that atom can be of another element from one member to the next, as the one that binds comes first. Outside metals each face has its own zero, its vacuum level, so a change of binding energy between faces includes that of their potentials, and spectra wouldn't show it as it stands. Members can differ in their site and coverage, and their own records have the known errors."], "members": [{"member": "α-cristobalite SiO₂(101) with 4.9 single silanols per nm²", "note": "1s of C in C2H9N2Si, bonded to 3 H and N; its sort is unchecked against measurements", "r²SCAN": 291.13, "HSE06": 291.16, "PBEsol": 291.09}, {"member": "β-Si₃N₄(0001) with 6.0 NH₂ and 6.0 NH per nm²", "note": "1s of C in C2H9N2Si, bonded to 3 H and N; its sort is unchecked against measurements", "r²SCAN": 289.77, "HSE06": 289.78, "PBEsol": 289.71}], "agreement": {"margin": 0.1, "all methods": {"on_each_member's_sign": {"agree": 2, "disagree": 0}, "on_each_pair's_order": {"agree": 1, "disagree": 0}}, "HSE06 against r²SCAN": {"on_each_member's_sign": {"agree": 2, "disagree": 0}, "on_each_pair's_order": {"agree": 1, "disagree": 0}, "mean_difference": 0.02, "mean_absolute_difference_as_percent_of_the_mean_size": 0.0, "mean_absolute_difference_in_changes_between_members_as_percent_of_their_mean_size": 1.5}, "PBEsol against r²SCAN": {"on_each_member's_sign": {"agree": 2, "disagree": 0}, "on_each_pair's_order": {"agree": 1, "disagree": 0}, "mean_difference": -0.05, "mean_absolute_difference_as_percent_of_the_mean_size": 0.0, "mean_absolute_difference_in_changes_between_members_as_percent_of_their_mean_size": 1.5}}}, {"quantity": "shift from the substrate's own line, of a surface atom that the species has changed, in eV", "methods_and_checks": ["Plane-wave PAW DFT in VASP 6.6.1, as the difference of total energies with and without a core hole, corrected on a surface for the hole's periodic images. Each functional takes the same structure, which r²SCAN+rVV10 in our DFT code relaxed, mostly from a learned potential's proposal. Each element's binding energies are tied to one measured line, so the functionals' agreement on their size shows little, and it's their changes between members that test them. The runs have a frozen core, and on our test molecules r²SCAN's 2p shifts of Al, Si, P and S were on average 6 to 7% larger than all-electron PySCF's, by up to 0.6 eV, and some metals' were off by as large a share or more. A small shift whose initial- and final-state parts nearly cancel can be off by a larger one. A member with unlike atoms of an element gives the sort that its note names. Unless the quantity names an element, that atom can be of another element from one member to the next, as the one that binds comes first. Outside metals each face has its own zero, its vacuum level, so a change of binding energy between faces includes that of their potentials, and spectra wouldn't show it as it stands. Members can differ in their site and coverage, and their own records have the known errors."], "members": [{"member": "α-cristobalite SiO₂(101) with 4.9 single silanols per nm²", "note": "1s of surface O bonded to Si, and to Si of the species; its sort is unchecked against measurements", "r²SCAN": -0.01, "HSE06": -0.04, "PBEsol": 0.03}, {"member": "β-Si₃N₄(0001) with 6.0 NH₂ and 6.0 NH per nm²", "note": "1s of surface N bonded to H and Si, and to Si of the species; its sort is unchecked against measurements", "r²SCAN": 0.72, "HSE06": 0.71, "PBEsol": 0.67}], "agreement": {"margin": 0.1, "all methods": {"on_each_member's_sign": {"agree": 1, "disagree": 0, "too_close_to_tell": 1}, "on_each_pair's_order": {"agree": 1, "disagree": 0}}, "HSE06 against r²SCAN": {"on_each_member's_sign": {"agree": 1, "disagree": 0, "too_close_to_tell": 1}, "on_each_pair's_order": {"agree": 1, "disagree": 0}, "mean_difference": -0.02, "mean_absolute_difference_as_percent_of_the_mean_size": 5.5, "mean_absolute_difference_in_changes_between_members_as_percent_of_their_mean_size": 2.7}, "PBEsol against r²SCAN": {"on_each_member's_sign": {"agree": 1, "disagree": 0, "too_close_to_tell": 1}, "on_each_pair's_order": {"agree": 1, "disagree": 0}, "mean_difference": -0.005, "mean_absolute_difference_as_percent_of_the_mean_size": 12.3, "mean_absolute_difference_in_changes_between_members_as_percent_of_their_mean_size": 12.3}}}]}